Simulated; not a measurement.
{"formula": "CoGa3", "space_group": "P4_2/mnm", "property": "plasma frequency and Fermi velocity", "method": {"name": "r²SCAN", "program": "The DFT code and BoltzTraP2 26.3.1", "known_error": "In our tests on 28 metals, its plasma frequencies missed the measured ones by 13% in the median and were mostly too high, most of all in the magnets Fe and FeSn, at 1.7 and 2.6 times the measured."}, "notes": ["BoltzTraP2 interpolated the bands from 224 irreducible k-points. The sums over the Fermi surface are at 300 K, without spin–orbit coupling. The plasma frequency is Drude's, unscreened. All electrons are taken to have one mean free path λ, which isn't calculated. Correlations that make electrons heavier are left out."], "structure": {"cell": {"a": 6.179, "c": 6.404}, "sites": [["Co", "4f", 0.156, 0.156, 0], ["Ga", "4c", 0, 0.5, 0], ["Ga", "8j", 0.348, 0.348, 0.2577]], "relaxed_in": "r²SCAN", "starting_structure": "a measured one from the Crystallography Open Database"}, "values": {"plasma_frequency_eV": 2.53, "rms_fermi_velocity_1e5_m_per_s": 4.38, "resistivity_times_mean_free_path_1e-16_ohm_m2": 34.4, "lowest_plasma_frequency_eV": 2.5, "highest_plasma_frequency_eV": 2.6, "resistivity_times_mean_free_path_along_best_axis_1e-16_ohm_m2": 31.2, "resistivity_times_mean_free_path_along_worst_axis_1e-16_ohm_m2": 36.3}, "ground_state": {"method": "r²SCAN", "program": "dft", "energy_above_hull_meV_per_atom": 0, "magnetic_order": "none"}, "notes_on_the_results": {"notes": ["The plasma frequency is 2.50 eV in the ab plane and 2.60 along c, with a root mean square of 2.53.", "The resistivity times λ is 36.3 × 10⁻¹⁶ Ω m² in the ab plane and 31.2 along c, with a harmonic mean of 34.4."]}, "run_times": {"this_property": ["r²SCAN single point with band energies, 5 runs (16 atoms, 192 k-points): from 13 s (bands at 42 k-points) to 44 s (bands at 320 k-points) on 16 vCPUs (AMD EPYC), summing to 2.6 min.", "BoltzTraP2, band interpolation and Boltzmann transport, 3 runs (16 atoms, 6 bands): from 3 s (42 irreducible k-points) to 4 s (224 irreducible k-points) on 4 vCPUs (AMD EPYC), summing to 10 s.", "Together these used 42 vCPU-minutes."]}}